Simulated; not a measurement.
{"formula": "HfPd3Al2", "space_group": "P-3m1", "property": "plasma frequency and Fermi velocity", "method": {"name": "r²SCAN", "program": "The DFT code and BoltzTraP2 26.3.1", "known_error": "In our tests on 28 metals, its plasma frequencies missed the measured ones by 13% in the median and were mostly too high, most of all in the magnets Fe and FeSn, at 1.7 and 2.6 times the measured."}, "notes": ["BoltzTraP2 interpolated the bands from 846 irreducible k-points. The sums over the Fermi surface are at 300 K, without spin–orbit coupling. The plasma frequency is Drude's, unscreened. All electrons are taken to have one mean free path λ, which isn't calculated. Correlations that make electrons heavier are left out."], "values": {"plasma_frequency_eV": 4.2, "rms_fermi_velocity_1e5_m_per_s": 5.15, "resistivity_times_mean_free_path_1e-16_ohm_m2": 15.3, "lowest_plasma_frequency_eV": 3.67, "highest_plasma_frequency_eV": 4.44, "resistivity_times_mean_free_path_along_best_axis_1e-16_ohm_m2": 13.9, "resistivity_times_mean_free_path_along_worst_axis_1e-16_ohm_m2": 19.3}, "structure": {"cell": {"a": 4.45, "c": 10.939}, "sites": [["Hf", "2d", "1/3", "2/3", 0.1702], ["Pd", "2c", 0, 0, 0.2662], ["Pd", "2d", "1/3", "2/3", 0.423], ["Pd", "2d", "1/3", "2/3", 0.9168], ["Al", "1a", 0, 0, 0], ["Al", "1b", 0, 0, 0.5], ["Al", "2d", "1/3", "2/3", 0.6628]], "relaxed_in": "r²SCAN", "starting_structure": "a calculated one from the Alexandria database"}, "ground_state": {"method": "r²SCAN", "program": "dft", "energy_above_hull_meV_per_atom": 35, "magnetic_order": "none"}, "notes_on_the_results": {"notes": ["The plasma frequency is 4.44 eV in the ab plane and 3.67 along c, with a root mean square of 4.20. On their own k-mesh, these sums have 0.40 states per eV and atom at the Fermi level.", "The resistivity times λ is 13.9 × 10⁻¹⁶ Ω m² in the ab plane and 19.3 along c, with a harmonic mean of 15.3."]}, "run_times": {"this_property": ["r²SCAN single point with band energies (12 atoms, 243 k-points, bands at 60 k-points): 33 s on 4 vCPUs (Intel Xeon).", "r²SCAN single point with band energies, 6 runs (12 atoms, 243 k-points): from 10 s (bands at 303 k-points) to 45 s (bands at 846 k-points) on 16 vCPUs, summing to 2.2 min.", "BoltzTraP2, band interpolation and Boltzmann transport, 4 runs (12 atoms, 8 bands): from 2 s (60 irreducible k-points) to 5 s (846 irreducible k-points) on 4 vCPUs (AMD EPYC), summing to 13 s.", "Together these used 39 vCPU-minutes."]}}